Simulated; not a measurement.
{"formula": "Na3Sn2TaSe6", "space_group": "C2/m", "property": "relaxed structure and formation energy", "method": {"name": "r²SCAN+rVV10", "program": "dft"}, "notes": ["A learned potential took the relaxation's first steps, and DFT finished it. No distortion of lower symmetry was looked for, except any that an order of spins or orbitals brings, so the crystal may be unstable against one.", "The values with spin–orbit coupling rest on a further run, with no atom moved. All the others leave it out.", "The hull is built from a list of measured and predicted phases of these elements, in the same method. Most of those were relaxed by a learned potential and then loosely by DFT, which in a few left the potential's cell as it was.", "In our tests the cohesive energies of 22 transition metals missed by 0.4 eV per atom on average, and a compound carries its elements' errors in proportion.", "A label such as Na1 counts that element's sites, in the structure's order.", "Our list of phases has no other structure of this formula, so none was compared."], "caution": "Some of these results are doubtful; see the notes after them.", "values": {"formation_energy_eV_per_atom": -0.941, "energy_above_hull_meV_per_atom": 0, "cohesive_energy_eV_per_atom": 3.85, "band_gap_eV": 0.35, "gap_is_direct": false, "least_direct_gap_eV": 0.39, "density_g_per_cm3": 5.46, "volume_Å3_per_atom": 24.37, "magnetic_order": "none", "formation_energy_with_spin_orbit_eV_per_atom": -0.936, "band_gap_with_spin_orbit_eV": 0.28, "least_direct_gap_with_spin_orbit_eV": 0.32, "dimensions_of_bonding": 3, "is_polar": false, "nearest_neighbours_Å": {"Ta–Se": 2.6, "Sn–Se": 2.9, "Na–Se": 2.91}, "neighbours": {"Na1": "6 Se (4 at 2.91 and 2 at 3.21 Å) [NaSe₆ octahedron, uneven bonds, angles 80 to 100°]", "Na2": "6 Se (2 at 2.93, 2 at 2.98 and 2 at 3.10 Å) [NaSe₆ octahedron, angles 78 to 97°]", "Sn": "6 Se (2 at 2.90, 2 at 2.92 and 2 at 2.93 Å) [SnSe₆ octahedron, angles 78 to 97°]", "Ta": "6 Se (2 at 2.60 and 4 at 2.61 Å) [TaSe₆ octahedron]", "Se1": "1 Ta at 2.60 Å, 2 Sn at 2.90 Å and 3 Na (2 at 2.98 and 1 at 3.21 Å)", "Se2": "1 Ta at 2.61 Å, 3 Na (1 at 2.91, 1 at 2.93 and 1 at 3.10 Å) and 2 Sn at 2.92 and 2.93 Å"}, "lowest_mixture_of_other_formulas": [{"formula": "Na4SnSe4", "space_group": "P-42_1c", "share_of_atoms": 0.5, "formation_energy_eV_per_atom": -1.085, "structure_is_from": "the Materials Project"}, {"formula": "NaTa3Se6", "space_group": "P6_3/mcm", "share_of_atoms": 0.278, "formation_energy_eV_per_atom": -1.037, "structure_is_by_analogy": true}, {"formula": "SnSe", "space_group": "Pnma", "share_of_atoms": 0.222, "formation_energy_eV_per_atom": -0.478, "structure_is_from": "the Materials Project"}], "energy_above_that_mixture_meV_per_atom": -4}, "structure": {"cell": {"a": 7.136, "b": 12.361, "c": 7.058, "beta": 110.01}, "sites": [["Na", "2a", 0, 0, 0], ["Na", "4g", 0, 0.3246, 0], ["Sn", "4h", 0, 0.165, 0.5], ["Ta", "2d", 0, 0.5, 0.5], ["Se", "4i", 0.2768, 0, 0.7246], ["Se", "8j", 0.2256, 0.3495, 0.7253]], "relaxed_in": "r²SCAN+rVV10", "before_relaxation": {"source": "a calculated one from the Alexandria database", "space_group": "C2/m", "cell": {"a": 7.22, "b": 12.516, "c": 7.208, "beta": 109.89}, "sites": [["Na", "2a", 0, 0, 0], ["Na", "4g", 0, 0.3267, 0], ["Sn", "4h", 0, 0.1654, 0.5], ["Ta", "2d", 0, 0.5, 0.5], ["Se", "4i", 0.2765, 0, 0.7201], ["Se", "8j", 0.224, 0.3502, 0.722]]}}, "notes_on_the_results": {"notes": ["With a gap as narrow as this crystal's, r²SCAN+rVV10 can put the wrong valley lowest, as it does in Ge.", "Through its 6 Se, each Na shares edges with 6 Na, 4 Sn and 2 Ta, and corners with 4 Sn and 2 Ta. Through its 6 Se, Sn shares edges with 6 Na, 3 Sn and 3 Ta, and corners with 6 Na. Through its 6 Se, Ta shares edges with 6 Na and 6 Sn, and corners with 6 Na.", "The formation energy is relative to bcc Na, grey Sn, bcc Ta and trigonal Se.", "The relaxed crystal is itself among the listed phases, one from Alexandria.", "No lower state came from starting with parallel or opposed spins.", "The band gap is indirect, from the zone-boundary point k = (0, 1, 0) to the zone-boundary point k = (0, 1, 0.5). The least direct gap lies at the zone-boundary point k = (0, 1, 0). Here k is in the reciprocal axes of the conventional cell.", "Spin–orbit coupling changes the gap by at most a third, and on average narrows the direct gaps by under a third of the least one, so the bands are taken not to be inverted by it.", "In r²SCAN+rVV10, a gap as narrow as this crystal's is often half the real one, or less."], "on_the_method": {"known_error": "On compounds with a large volume per atom in our tests, it missed measured formation enthalpies by 0.06 eV per atom and volumes by 1.7% on average. Its competing phases and elements may have used any of our builds. Put on one zero, their energies agreed within 0.13 meV per atom in nine of ten, but about one magnetic run in fifty ended in another state."}}, "run_times": {"relaxation_and_ground_state": ["The learned potential PET-MAD, first guess at the structure, which DFT may not use (12 atoms): 12 s on 4 vCPUs (Intel Xeon).", "r²SCAN+rVV10 single point, 7 runs (12 atoms): from 10 s (36 k-points, light settings) to 34 s (32 k-points, spin-polarised) on 4 vCPUs (Intel Xeon), summing to 2.1 min.", "r²SCAN+rVV10 single point, 7 runs: from 9 s (24 atoms, 18 k-points, spin-polarised, light settings) to 18 s (12 atoms, 135 k-points) on 16 vCPUs (Intel Xeon), summing to 1.7 min.", "r²SCAN+rVV10 relaxation (12 atoms, 4×4×4 k-mesh, 5 steps): 18 s on 16 vCPUs (Intel Xeon).", "r²SCAN+rVV10 single point with band energies, 2 runs (12 atoms, 100 k-points): 12 s (bands at 28 k-points) and 24 s (bands at 152 k-points) on 16 vCPUs (Intel Xeon).", "r²SCAN+rVV10+SOC single point with band energies, 2 runs (12 atoms, 36 k-points): 16 s (bands at 9 k-points) and 25 s (with a search for the band edges over many further k-points) on 16 vCPUs (Intel Xeon).", "Together these used 62 vCPU-minutes."]}}